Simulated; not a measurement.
{"series": "a molecule that takes the H off one passivated site (at H120, a dangling bond on Si, backed by two Si and one O) in a stack of HfSiO₄ on Si(001), by the molecule", "what_changes": "the molecule", "about": "These values are gathered from the members' own records, and the series may have further members that aren't given here. A pair of members is compared in the methods that have both. The methods disagree on it if two put it in opposite orders, each by more than any stated margin, and it's otherwise too close to tell if one is within that margin. Signs are counted likewise. A percentage is null where the mean size is within the margin. Agreement between methods doesn't show that they're right.", "quantities": [{"quantity": "the barrier from the start, in eV", "methods_and_checks": [{"for": ["HF"], "about": "Plane-wave PAW DFT, with waves that fade out about a cutoff of 510 eV and end at 561, the one k-point (¼, ¼, ¼) and 0.01 eV of Gaussian smearing. A learned potential proposed each route, and r²SCAN and HSE06 each relaxed its ends and its elastic band, unless a member's note says otherwise. The other hybrids are single points on HSE06's path, and the other functionals on r²SCAN's. Each member has its own lowest route, so the partner atoms can differ, as well as what the series changes. A route has a start and an end. Each is this route's own local minimum, with the reactants or the products side by side, and their lowest form can lie well under it. A site alone was relaxed once from the clean stack's structure, with no search for lower forms. Against 10 measured activation energies of H₂'s reaction with dangling bonds and of the H's loss, with zero-point terms, HSE06 was 0.35 eV off on average (16% of their size). That missed our marks, but beat predicting no change between like cases. The others' mean misses were: HISS 0.36 eV (17%), r²SCAN 0.39 eV (18%). At the Si and Ge of a channel, its barriers counted from H₂ in the gas were on average 0.33 eV too low (21%), and its energies to free an H atom 0.48 eV too high (18%). Some of the measured barriers count from H₂ dissolved in the oxide, which could move that first error by 0.1 eV (6%) either way. Those are all in Si, SiGe, SiC or SiO₂, and no other material's, passivant's or step's energy was checked."}, {"for": ["H₂", "H₂O"], "about": "Plane-wave PAW DFT, with waves that fade out about a cutoff of 510 eV and end at 561, the one k-point (¼, ¼, ¼) and 0.01 eV of Gaussian smearing. A learned potential proposed each route, and r²SCAN and HSE06 each relaxed its ends and its elastic band, unless a member's note says otherwise. The other hybrids are single points on HSE06's path, and the other functionals on r²SCAN's. Each member has its own lowest route, so the partner atoms can differ, as well as what the series changes. A route has a start and an end. Each is this route's own local minimum, with the reactants or the products side by side, and their lowest form can lie well under it. Against 10 measured activation energies of H₂'s reaction with dangling bonds and of the H's loss, with zero-point terms, HSE06 was 0.35 eV off on average (16% of their size). That missed our marks, but beat predicting no change between like cases. The others' mean misses were: HISS 0.36 eV (17%), r²SCAN 0.39 eV (18%). At the Si and Ge of a channel, its barriers counted from H₂ in the gas were on average 0.33 eV too low (21%), and its energies to free an H atom 0.48 eV too high (18%). Some of the measured barriers count from H₂ dissolved in the oxide, which could move that first error by 0.1 eV (6%) either way. Those are all in Si, SiGe, SiC or SiO₂, and no other material's, passivant's or step's energy was checked."}], "members": [{"member": "HF", "note": "The two functionals' paths differ, so only the values on HSE06's, whose climbed top is the lower, are given here. In HSE06 and r²SCAN the program warned that an end may lie above its minimum, which would make the barrier from it too low. In HSE06 the path passes a well of at least 0.79 eV, so it is more than one step, and only one of its tops was climbed. In HSE06 the path dips at least 0.35 eV under its start on that side of the top, so the barrier from that dip is higher. In r²SCAN the path passes a well of at least 0.78 eV, so it is more than one step, and only one of its tops was climbed. HSE06's band came to another top than r²SCAN's, with an atom over 0.7 Å away. So their barriers differ by the route as well as by the functional, and the top's vibrations aren't those of HSE06's.", "HSE06": 0.93, "HISS": 1.03}, {"member": "H₂", "HSE06": 2.02, "HISS": 2.21, "r²SCAN": 2.04, "r²SCAN+rVV10": 2.04, "RPBE": 1.9}, {"member": "H₂O", "HSE06": 1.66, "HISS": 1.72, "r²SCAN": 1.54, "r²SCAN+rVV10": 1.53, "RPBE": 1.5}], "agreement": {"margin": 0.05, "all methods": {"on_each_member's_sign": {"agree": 3, "disagree": 0}, "on_each_pair's_order": {"agree": 3, "disagree": 0}}, "HISS against HSE06": {"on_each_member's_sign": {"agree": 3, "disagree": 0}, "on_each_pair's_order": {"agree": 3, "disagree": 0}, "mean_difference": 0.117, "mean_absolute_difference_as_percent_of_the_mean_size": 7.6, "mean_absolute_difference_in_changes_between_members_as_percent_of_their_mean_size": 11.9}, "r²SCAN against HSE06": {"on_each_member's_sign": {"agree": 2, "disagree": 0}, "on_each_pair's_order": {"agree": 1, "disagree": 0}, "mean_difference": -0.05, "mean_absolute_difference_as_percent_of_the_mean_size": 3.8, "mean_absolute_difference_in_changes_between_members_as_percent_of_their_mean_size": 38.9}, "r²SCAN+rVV10 against HSE06": {"on_each_member's_sign": {"agree": 2, "disagree": 0}, "on_each_pair's_order": {"agree": 1, "disagree": 0}, "mean_difference": -0.055, "mean_absolute_difference_as_percent_of_the_mean_size": 4.1, "mean_absolute_difference_in_changes_between_members_as_percent_of_their_mean_size": 41.7}, "RPBE against HSE06": {"on_each_member's_sign": {"agree": 2, "disagree": 0}, "on_each_pair's_order": {"agree": 1, "disagree": 0}, "mean_difference": -0.14, "mean_absolute_difference_as_percent_of_the_mean_size": 7.6, "mean_absolute_difference_in_changes_between_members_as_percent_of_their_mean_size": 11.1}}}, {"quantity": "the reverse barrier, in eV", "methods_and_checks": [{"for": ["HF"], "about": "Plane-wave PAW DFT, with waves that fade out about a cutoff of 510 eV and end at 561, the one k-point (¼, ¼, ¼) and 0.01 eV of Gaussian smearing. A learned potential proposed each route, and r²SCAN and HSE06 each relaxed its ends and its elastic band, unless a member's note says otherwise. The other hybrids are single points on HSE06's path, and the other functionals on r²SCAN's. Each member has its own lowest route, so the partner atoms can differ, as well as what the series changes. A route has a start and an end. Each is this route's own local minimum, with the reactants or the products side by side, and their lowest form can lie well under it. A site alone was relaxed once from the clean stack's structure, with no search for lower forms. Against 10 measured activation energies of H₂'s reaction with dangling bonds and of the H's loss, with zero-point terms, HSE06 was 0.35 eV off on average (16% of their size). That missed our marks, but beat predicting no change between like cases. The others' mean misses were: HISS 0.36 eV (17%), r²SCAN 0.39 eV (18%). At the Si and Ge of a channel, its barriers counted from H₂ in the gas were on average 0.33 eV too low (21%), and its energies to free an H atom 0.48 eV too high (18%). Some of the measured barriers count from H₂ dissolved in the oxide, which could move that first error by 0.1 eV (6%) either way. Those are all in Si, SiGe, SiC or SiO₂, and no other material's, passivant's or step's energy was checked."}, {"for": ["H₂", "H₂O"], "about": "Plane-wave PAW DFT, with waves that fade out about a cutoff of 510 eV and end at 561, the one k-point (¼, ¼, ¼) and 0.01 eV of Gaussian smearing. A learned potential proposed each route, and r²SCAN and HSE06 each relaxed its ends and its elastic band, unless a member's note says otherwise. The other hybrids are single points on HSE06's path, and the other functionals on r²SCAN's. Each member has its own lowest route, so the partner atoms can differ, as well as what the series changes. A route has a start and an end. Each is this route's own local minimum, with the reactants or the products side by side, and their lowest form can lie well under it. Against 10 measured activation energies of H₂'s reaction with dangling bonds and of the H's loss, with zero-point terms, HSE06 was 0.35 eV off on average (16% of their size). That missed our marks, but beat predicting no change between like cases. The others' mean misses were: HISS 0.36 eV (17%), r²SCAN 0.39 eV (18%). At the Si and Ge of a channel, its barriers counted from H₂ in the gas were on average 0.33 eV too low (21%), and its energies to free an H atom 0.48 eV too high (18%). Some of the measured barriers count from H₂ dissolved in the oxide, which could move that first error by 0.1 eV (6%) either way. Those are all in Si, SiGe, SiC or SiO₂, and no other material's, passivant's or step's energy was checked."}], "members": [{"member": "HF", "note": "The two functionals' paths differ, so only the values on HSE06's, whose climbed top is the lower, are given here. In HSE06 and r²SCAN the program warned that an end may lie above its minimum, which would make the barrier from it too low. In HSE06 the path passes a well of at least 0.79 eV, so it is more than one step, and only one of its tops was climbed. In HSE06 the path dips at least 0.35 eV under its start on that side of the top, so the barrier from that dip is higher. In r²SCAN the path passes a well of at least 0.78 eV, so it is more than one step, and only one of its tops was climbed. HSE06's band came to another top than r²SCAN's, with an atom over 0.7 Å away. So their barriers differ by the route as well as by the functional, and the top's vibrations aren't those of HSE06's.", "HSE06": 1.63, "HISS": 1.8}, {"member": "H₂", "HSE06": 2.03, "HISS": 2.2, "r²SCAN": 2.04, "r²SCAN+rVV10": 2.04, "RPBE": 1.99}, {"member": "H₂O", "HSE06": 1.45, "HISS": 1.44, "r²SCAN": 1.39, "r²SCAN+rVV10": 1.37, "RPBE": 1.47}], "agreement": {"margin": 0.05, "all methods": {"on_each_member's_sign": {"agree": 3, "disagree": 0}, "on_each_pair's_order": {"agree": 3, "disagree": 0}}, "HISS against HSE06": {"on_each_member's_sign": {"agree": 3, "disagree": 0}, "on_each_pair's_order": {"agree": 3, "disagree": 0}, "mean_difference": 0.11, "mean_absolute_difference_as_percent_of_the_mean_size": 6.8, "mean_absolute_difference_in_changes_between_members_as_percent_of_their_mean_size": 31.0}, "r²SCAN against HSE06": {"on_each_member's_sign": {"agree": 2, "disagree": 0}, "on_each_pair's_order": {"agree": 1, "disagree": 0}, "mean_difference": -0.025, "mean_absolute_difference_as_percent_of_the_mean_size": 2.0, "mean_absolute_difference_in_changes_between_members_as_percent_of_their_mean_size": 12.1}, "r²SCAN+rVV10 against HSE06": {"on_each_member's_sign": {"agree": 2, "disagree": 0}, "on_each_pair's_order": {"agree": 1, "disagree": 0}, "mean_difference": -0.035, "mean_absolute_difference_as_percent_of_the_mean_size": 2.6, "mean_absolute_difference_in_changes_between_members_as_percent_of_their_mean_size": 15.5}, "RPBE against HSE06": {"on_each_member's_sign": {"agree": 2, "disagree": 0}, "on_each_pair's_order": {"agree": 1, "disagree": 0}, "mean_difference": -0.01, "mean_absolute_difference_as_percent_of_the_mean_size": 1.7, "mean_absolute_difference_in_changes_between_members_as_percent_of_their_mean_size": 10.3}}}, {"quantity": "the reaction energy, in eV", "methods_and_checks": [{"for": ["HF"], "about": "Plane-wave PAW DFT, with waves that fade out about a cutoff of 510 eV and end at 561, the one k-point (¼, ¼, ¼) and 0.01 eV of Gaussian smearing. A learned potential proposed each route, and r²SCAN and HSE06 each relaxed its ends and its elastic band, unless a member's note says otherwise. The other hybrids are single points on HSE06's path, and the other functionals on r²SCAN's. Each member has its own lowest route, so the partner atoms can differ, as well as what the series changes. A route has a start and an end. Each is this route's own local minimum, with the reactants or the products side by side, and their lowest form can lie well under it. A site alone was relaxed once from the clean stack's structure, with no search for lower forms. Against 10 measured activation energies of H₂'s reaction with dangling bonds and of the H's loss, with zero-point terms, HSE06 was 0.35 eV off on average (16% of their size). That missed our marks, but beat predicting no change between like cases. The others' mean misses were: HISS 0.36 eV (17%), r²SCAN 0.39 eV (18%). At the Si and Ge of a channel, its barriers counted from H₂ in the gas were on average 0.33 eV too low (21%), and its energies to free an H atom 0.48 eV too high (18%). Some of the measured barriers count from H₂ dissolved in the oxide, which could move that first error by 0.1 eV (6%) either way. Those are all in Si, SiGe, SiC or SiO₂, and no other material's, passivant's or step's energy was checked."}, {"for": ["H₂", "H₂O"], "about": "Plane-wave PAW DFT, with waves that fade out about a cutoff of 510 eV and end at 561, the one k-point (¼, ¼, ¼) and 0.01 eV of Gaussian smearing. A learned potential proposed each route, and r²SCAN and HSE06 each relaxed its ends and its elastic band, unless a member's note says otherwise. The other hybrids are single points on HSE06's path, and the other functionals on r²SCAN's. Each member has its own lowest route, so the partner atoms can differ, as well as what the series changes. A route has a start and an end. Each is this route's own local minimum, with the reactants or the products side by side, and their lowest form can lie well under it. Against 10 measured activation energies of H₂'s reaction with dangling bonds and of the H's loss, with zero-point terms, HSE06 was 0.35 eV off on average (16% of their size). That missed our marks, but beat predicting no change between like cases. The others' mean misses were: HISS 0.36 eV (17%), r²SCAN 0.39 eV (18%). At the Si and Ge of a channel, its barriers counted from H₂ in the gas were on average 0.33 eV too low (21%), and its energies to free an H atom 0.48 eV too high (18%). Some of the measured barriers count from H₂ dissolved in the oxide, which could move that first error by 0.1 eV (6%) either way. Those are all in Si, SiGe, SiC or SiO₂, and no other material's, passivant's or step's energy was checked."}], "members": [{"member": "HF", "note": "In HSE06 and r²SCAN the program warned that an end may lie above its minimum, which would make the barrier from it too low. In HSE06 the path passes a well of at least 0.79 eV, so it is more than one step, and only one of its tops was climbed. In HSE06 the path dips at least 0.35 eV under its start on that side of the top, so the barrier from that dip is higher. In r²SCAN the path passes a well of at least 0.78 eV, so it is more than one step, and only one of its tops was climbed. HSE06's band came to another top than r²SCAN's, with an atom over 0.7 Å away. So their barriers differ by the route as well as by the functional, and the top's vibrations aren't those of HSE06's.", "HSE06": -0.71, "HISS": -0.77, "r²SCAN": -0.79, "r²SCAN+rVV10": -0.78, "RPBE": -0.66}, {"member": "H₂", "HSE06": -0.01, "HISS": 0.01, "r²SCAN": -0.01, "r²SCAN+rVV10": -0.01, "RPBE": -0.09}, {"member": "H₂O", "HSE06": 0.21, "HISS": 0.27, "r²SCAN": 0.15, "r²SCAN+rVV10": 0.16, "RPBE": 0.03}], "agreement": {"margin": 0.05, "all methods": {"on_each_member's_sign": {"agree": 1, "disagree": 0, "too_close_to_tell": 2}, "on_each_pair's_order": {"agree": 3, "disagree": 0}}, "HISS against HSE06": {"on_each_member's_sign": {"agree": 2, "disagree": 0, "too_close_to_tell": 1}, "on_each_pair's_order": {"agree": 3, "disagree": 0}, "mean_difference": 0.00667, "mean_absolute_difference_as_percent_of_the_mean_size": 15.1, "mean_absolute_difference_in_changes_between_members_as_percent_of_their_mean_size": 13.0}, "r²SCAN against HSE06": {"on_each_member's_sign": {"agree": 2, "disagree": 0, "too_close_to_tell": 1}, "on_each_pair's_order": {"agree": 3, "disagree": 0}, "mean_difference": -0.0467, "mean_absolute_difference_as_percent_of_the_mean_size": 15.1, "mean_absolute_difference_in_changes_between_members_as_percent_of_their_mean_size": 8.7}, "r²SCAN+rVV10 against HSE06": {"on_each_member's_sign": {"agree": 2, "disagree": 0, "too_close_to_tell": 1}, "on_each_pair's_order": {"agree": 3, "disagree": 0}, "mean_difference": -0.04, "mean_absolute_difference_as_percent_of_the_mean_size": 12.9, "mean_absolute_difference_in_changes_between_members_as_percent_of_their_mean_size": 7.6}, "RPBE against HSE06": {"on_each_member's_sign": {"agree": 1, "disagree": 0, "too_close_to_tell": 2}, "on_each_pair's_order": {"agree": 3, "disagree": 0}, "mean_difference": -0.07, "mean_absolute_difference_as_percent_of_the_mean_size": 33.3, "mean_absolute_difference_in_changes_between_members_as_percent_of_their_mean_size": 25.0}}}, {"quantity": "the top's height over the separated reactants, with the site neutral, any molecule in the gas and any carrier at the band edge of Si, in eV", "methods_and_checks": [{"for": ["HF"], "about": "Plane-wave PAW DFT, with waves that fade out about a cutoff of 510 eV and end at 561, the one k-point (¼, ¼, ¼) and 0.01 eV of Gaussian smearing. A learned potential proposed each route, and r²SCAN and HSE06 each relaxed its ends and its elastic band, unless a member's note says otherwise. The other hybrids are single points on HSE06's path, and the other functionals on r²SCAN's. Each member has its own lowest route, so the partner atoms can differ, as well as what the series changes. A route has a start and an end. Each is this route's own local minimum, with the reactants or the products side by side, and their lowest form can lie well under it. A site alone was relaxed once from the clean stack's structure, with no search for lower forms. Against 10 measured activation energies of H₂'s reaction with dangling bonds and of the H's loss, with zero-point terms, HSE06 was 0.35 eV off on average (16% of their size). That missed our marks, but beat predicting no change between like cases. The others' mean misses were: HISS 0.36 eV (17%), r²SCAN 0.39 eV (18%). At the Si and Ge of a channel, its barriers counted from H₂ in the gas were on average 0.33 eV too low (21%), and its energies to free an H atom 0.48 eV too high (18%). Some of the measured barriers count from H₂ dissolved in the oxide, which could move that first error by 0.1 eV (6%) either way. Those are all in Si, SiGe, SiC or SiO₂, and no other material's, passivant's or step's energy was checked."}, {"for": ["H₂", "H₂O"], "about": "Plane-wave PAW DFT, with waves that fade out about a cutoff of 510 eV and end at 561, the one k-point (¼, ¼, ¼) and 0.01 eV of Gaussian smearing. A learned potential proposed each route, and r²SCAN and HSE06 each relaxed its ends and its elastic band, unless a member's note says otherwise. The other hybrids are single points on HSE06's path, and the other functionals on r²SCAN's. Each member has its own lowest route, so the partner atoms can differ, as well as what the series changes. A route has a start and an end. Each is this route's own local minimum, with the reactants or the products side by side, and their lowest form can lie well under it. Against 10 measured activation energies of H₂'s reaction with dangling bonds and of the H's loss, with zero-point terms, HSE06 was 0.35 eV off on average (16% of their size). That missed our marks, but beat predicting no change between like cases. The others' mean misses were: HISS 0.36 eV (17%), r²SCAN 0.39 eV (18%). At the Si and Ge of a channel, its barriers counted from H₂ in the gas were on average 0.33 eV too low (21%), and its energies to free an H atom 0.48 eV too high (18%). Some of the measured barriers count from H₂ dissolved in the oxide, which could move that first error by 0.1 eV (6%) either way. Those are all in Si, SiGe, SiC or SiO₂, and no other material's, passivant's or step's energy was checked."}], "members": [{"member": "HF", "note": "The two functionals' paths differ, so only the values on HSE06's, whose climbed top is the lower, are given here. In HSE06 and r²SCAN the program warned that an end may lie above its minimum, which would make the barrier from it too low. In HSE06 the path passes a well of at least 0.79 eV, so it is more than one step, and only one of its tops was climbed. In HSE06 the path dips at least 0.35 eV under its start on that side of the top, so the barrier from that dip is higher. In r²SCAN the path passes a well of at least 0.78 eV, so it is more than one step, and only one of its tops was climbed. HSE06's band came to another top than r²SCAN's, with an atom over 0.7 Å away. So their barriers differ by the route as well as by the functional, and the top's vibrations aren't those of HSE06's.", "HSE06": 0.84, "HISS": 0.9}, {"member": "H₂", "HSE06": 2.25, "HISS": 2.37, "r²SCAN": 2.19, "r²SCAN+rVV10": 2.08, "RPBE": 2.47}, {"member": "H₂O", "HSE06": 1.13, "HISS": 1.03, "r²SCAN": 0.77, "r²SCAN+rVV10": 0.53, "RPBE": 1.64}], "agreement": {"margin": 0.05, "all methods": {"on_each_member's_sign": {"agree": 3, "disagree": 0}, "on_each_pair's_order": {"agree": 3, "disagree": 0}}, "HISS against HSE06": {"on_each_member's_sign": {"agree": 3, "disagree": 0}, "on_each_pair's_order": {"agree": 3, "disagree": 0}, "mean_difference": 0.0267, "mean_absolute_difference_as_percent_of_the_mean_size": 6.6, "mean_absolute_difference_in_changes_between_members_as_percent_of_their_mean_size": 15.6}, "r²SCAN against HSE06": {"on_each_member's_sign": {"agree": 2, "disagree": 0}, "on_each_pair's_order": {"agree": 1, "disagree": 0}, "mean_difference": -0.21, "mean_absolute_difference_as_percent_of_the_mean_size": 12.4, "mean_absolute_difference_in_changes_between_members_as_percent_of_their_mean_size": 26.8}, "r²SCAN+rVV10 against HSE06": {"on_each_member's_sign": {"agree": 2, "disagree": 0}, "on_each_pair's_order": {"agree": 1, "disagree": 0}, "mean_difference": -0.385, "mean_absolute_difference_as_percent_of_the_mean_size": 22.8, "mean_absolute_difference_in_changes_between_members_as_percent_of_their_mean_size": 38.4}, "RPBE against HSE06": {"on_each_member's_sign": {"agree": 2, "disagree": 0}, "on_each_pair's_order": {"agree": 1, "disagree": 0}, "mean_difference": 0.365, "mean_absolute_difference_as_percent_of_the_mean_size": 21.6, "mean_absolute_difference_in_changes_between_members_as_percent_of_their_mean_size": 25.9}}}]}